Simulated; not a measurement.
{"formula": "CeOs4P12", "space_group": "Im-3", "property": "relaxed structure and ground state", "method": {"name": "PBEsol", "program": "dft", "in_general": "The crystal is relaxed with density functional theory in a plane-wave PAW code, using PBEsol, a GGA functional, with spin. DFT starts from a learned potential's guess (PET-MAD or PET-OMat) where that lies near the starting structure, and from the starting structure too where the guess goes far. A few collinear magnetic orders are tried wherever a moment survives, and the relaxation keeps the starting symmetry unless such an order lowers it. All this is at 0 K, for perfectly ordered crystals, without zero-point energy, spin–orbit coupling, a Hubbard U or long-range dispersion forces."}, "notes": ["Ce's 4f electrons are in the valence. Functionals often place such levels poorly, and we haven't tested PBEsol on them."], "structure": {"cell": {"a": 8.046}, "sites": [["Ce", "2a", 0, 0, 0], ["Os", "8c", 0.25, 0.25, 0.25], ["P", "24g", 0, 0.1438, 0.3549]], "relaxed_in": "PBEsol", "starting_structure": "a calculated one from the Materials Project", "before_relaxation": {"space_group": "Im-3", "cell": {"a": 8.084}, "sites": [["Ce", "2a", 0, 0, 0], ["Os", "8c", 0.25, 0.25, 0.25], ["P", "24g", 0, 0.143, 0.3555]]}}, "values": {"volume_Å3_per_atom": 15.32, "density_g_per_cm3": 8.11, "formation_energy_eV_per_atom": -0.708, "band_gap_eV": 0.23, "least_direct_gap_eV": 0.23, "magnetic_order": "none"}, "notes_on_the_results": {"notes": ["Relaxed CeOs₄P₁₂: space group Im-3, 17 atoms in the primitive cell, 15.32 Å³ per atom, 8.11 g/cm³", "Neighbours: Ce has 12 P at 3.08 Å and 8 Os at 3.48 Å. Os has 6 P at 2.34 Å and 2 Ce at 3.48 Å [OsP₆ octahedron, angles 83 to 97°]. P has 2 P at 2.31 and 2.33 Å, 2 Os at 2.34 Å and 1 Ce at 3.08 Å.", "Formation energy: −0.708 eV per atom, from fcc Ce (space group Fm-3m), hcp Os (space group P6_3/mmc) and black P (space group Cmce; measured enthalpies usually start from red P or else from white P, which lies higher).", "Magnetism: no moments. No lower state came from starting with parallel or opposed spins.", "Band gap (PBEsol): 0.23 eV, direct, at Γ."]}, "run_times": {"this_calculation": ["PBEsol single point, 7 runs: from 2 s (17 atoms, 4×4×4 k-mesh, light settings) to 22 s (34 atoms, 3×3×3 k-mesh, spin-polarised, light settings) on 4 vCPUs (AMD EPYC), summing to 82 s.", "PBEsol single point (34 atoms, 32 k-points, spin-polarised, light settings): 17 s on 16 vCPUs (AMD EPYC).", "PBEsol relaxation (17 atoms, 5×5×5 k-mesh, 5 steps): 20 s on 4 vCPUs (AMD EPYC).", "PBEsol single point with band energies, 2 runs (17 atoms, 5×5×5 k-mesh): 5 s (bands at 16 k-points) and 8 s (bands at 35 k-points) on 4 vCPUs (AMD EPYC).", "Together these used 12 vCPU-minutes."]}}